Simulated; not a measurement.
{"formula": "HgC4N2H4Br2", "space_group": "C2/m", "property": "band gap under pressure", "method": {"name": "r²SCAN+rVV10, from cells of slightly less and more volume with the shape and atoms relaxed, at 0 K", "program": "dft", "known_error": "In our tests of r²SCAN on nine mostly stiff crystals without moments, the gap's dE/d ln V was on average 1.0 eV from the measured one and its dE/dP 7 meV per GPa, though a soft crystal's error per GPa can be many times that."}, "notes": ["Its molecules, chains or layers are only weakly bound to one another, so the modulus, and any slope per GPa, is rough.", "The slopes leave out spin–orbit coupling, which can change them.", "The remaining notes are on the crystal's structure and ground state.", "The gap in r²SCAN+rVV10 is typically 20 to 30% too narrow, by our tests."], "caution": "The crystal's structure or ground state is in some doubt; see the notes after the results.", "structure": {"cell": {"a": 12.265, "b": 7.67, "c": 3.905, "beta": 94.79}, "sites": [["Hg", "2a", 0, 0, 0], ["C", "8j", 0.0881, 0.4094, 0.9233], ["N", "4g", 0, 0.3207, 0], ["H", "8j", 0.159, 0.3357, 0.859], ["Br", "4i", 0.1637, 0, 0.5308]], "relaxed_in": "r²SCAN+rVV10", "starting_structure": "a measured one from the Crystallography Open Database"}, "values": {"gap_slope_with_pressure_meV_per_GPa": -99.4, "gap_slope_with_log_volume_eV": 1.8, "least_direct_gap_slope_with_log_volume_eV": 1.79, "hydrostatic_bulk_modulus_GPa": 18.1}, "ground_state": {"method": "r²SCAN+rVV10", "program": "dft", "energy_above_hull_meV_per_atom": 249, "band_gap_eV": 2.19, "band_gap_with_spin_orbit_eV": 2.14, "magnetic_order": "none"}, "notes_on_the_results": {"notes": ["With 2% less and more volume (steps of 0.02 in ln V), and the shape and atoms relaxed, the pressure changes by +0.39 and −0.33 GPa, which is a bulk modulus of 18.1 GPa. Each 1% of volume changes a by 0.47%, b by 0.21% and c by 0.28%, and the angles too.", "The r²SCAN+rVV10 gap changes by −36 meV when squeezed and by +36 meV when stretched, so dE/d ln V is 1.80 eV and dE/dP is −99.4 meV per GPa.", "The least direct gap changes by −38 meV when squeezed and by +34 meV when stretched, so its dE/d ln V is 1.79 eV and its dE/dP is −98.5 meV per GPa.", "The remaining notes are on the crystal's structure and ground state.", "Learned potentials relaxed some other structures of this formula and put them higher, and DFT didn't calculate them, so one may still be lower."]}, "run_times": {"this_property": ["r²SCAN+rVV10 relaxation in a fixed cell, 9 runs (13 atoms, 210 k-points): from 7 s (1 step) to 19 s (7 steps) on 16 vCPUs (AMD EPYC), summing to 2.0 min.", "r²SCAN+rVV10 single point with band energies (13 atoms, 48 k-points, bands at 52 k-points): 5 s on 16 vCPUs (AMD EPYC).", "r²SCAN+rVV10 single point with band energies, 2 runs (13 atoms, 48 k-points, bands at 34 k-points): 9 to 10 s each on 4 vCPUs (AMD EPYC).", "Together these used 35 vCPU-minutes."]}}